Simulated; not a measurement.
{"conductor": "Ru (hcp)", "boundary": "(21-31) twin boundary", "disorientation_deg": 32, "guest": "Al", "series": ["The resistance that guests add to the (21-31) twin boundary of Ru (hcp)", "The resistance that Al adds to conductors' grain boundaries"], "method": "Landauer transmission at zero bias between two semi-infinite perfect crystals, from plane-wave PAW DFT in our DFT code, in r²SCAN, PBEsol and LAK (the meta-GGA of Lebeda, Aschebrock and Kümmel), all on one structure. The junction's potential comes from a slab of 108 atoms, with about 15 Å or more of each crystal, k-points that span 38 Å or more, a Gaussian smearing of 0.1 eV and no search for lower electronic states. Each crystal's potential comes from a bulk run of its own. The plane waves fade out smoothly around 450 eV in r²SCAN, 360 eV in PBEsol and 570 eV in LAK. The conductance per area, G, is averaged over the electrons' energies at 300 K, with the atoms at rest, and is summed over 536 inequivalent k-points in r²SCAN, which the program refined. With G₁ and G₂ the perfect crystals' ballistic conductances, the specific resistance is 1/G − (1/G₁ + 1/G₂)/2, a formula that takes the arriving electrons' directions to be randomised. 1 fΩ m² is 10⁻¹⁵ Ω m². Those sizes and methods are of the cell with 3.21 guests per nm². The clean boundary has the same cutoffs, in its own repeat.", "structure_found_by": "The clean boundary is flat, ordered and at 0 K. 1,665 trials on interatomic potentials, ranked by the learned potential PET-MAD, proposed its forms. r²SCAN relaxed the best in a periodic bicrystal, whose boundaries are about 12 Å apart, and this is the lowest that ended soundly, or the simplest that ties with it. It was then set between two perfect crystals at r²SCAN's lattice, which were held at the offset of that bicrystal's grains, and r²SCAN relaxed the 18 Å between them again, in a slab with about 7 Å or more of each. At 1.07 guests per nm², a learned potential proposed the guest's sites, r²SCAN relaxed 7 of them, and the lowest sound one was taken. Each denser cell starts from that site in a smaller repeat, with no new search, so it needn't be the lowest form at its coverage, and whether it would form wasn't calculated. Every cell was relaxed as a bicrystal with guests at one of its two boundaries, whose grains could part and slide, and then between perfect crystals as the clean one was. The guests are an ordered array, and not a random one. The dilute guest had no moment over 0.1 μB, so no cell has spin.", "tests": "On 15 ordered grain boundaries in 11 conductors, 25 Å of each crystal in the slab changed the resistance by at most 0.5%. Relaxing a region about 10 Å thicker around each of those boundaries changed its resistance by at most 2%. As a second code, SIESTA with TBtrans repeated 200 of our smaller ordered boundaries in PBEsol, on the same structures and by the same formula. Of those, 95 had a guest, and 183 were drawn at random. It gave no result on 2 more. Our DFT code's whole resistance differed from SIESTA's by a median 1.3%, and by at most 20%. In seven null tests, in which the guest was the host's own atom in a shaken supercell, the resistance came within 1.5% of the clean boundary's, and our margin for a real change is twice that. Without the refined run, what the guests add in the main method moved by a median 0.2% of the clean boundary's resistance, and by at most 3%, in 51 cells of 19 cases. A null test at copper's coherent twin was then 3.6% off, so without that run the margin is 7% at a boundary that reflects under a tenth.", "lab_check": "We found no usable measurement of what a known amount of an impurity adds to a boundary's resistance. On elemental metals' clean boundaries this method missed its lab check, as in earlier studies, since real polycrystals resisted up to several times as much.", "the_dilute_site": {"about": "In r²SCAN, PBEsol and RPBE, on r²SCAN's structures, scaled to each method's lattice, at a fixed length and at 0 K. A negative energy favours the boundary over the guest's lowest site in the bulk. In 20 tests, twice the area moved such an energy by about 0.04 eV on average (3 to 6% of the mean size), and by 0.2 eV at most. The lab check above isn't of these energies.", "sort": "in place of Ru", "distance_from_the_boundary's_plane_A": 1.03}, "by_coverage": [{"guests_per_nm2": 1.07, "guests'_spacing_along_their_rows_and_between_those_A": [8.9, 10.5], "doubts": ["Some of these results are doubtful; see the notes after them."], "results": {"r²SCAN": {"specific_resistance_fOhm_m2": 0.828, "conductance_per_fOhm_m2": 0.6726, "perfect_crystal's_ballistic_conductance_per_fOhm_m2": 1.52, "percent_of_channels_reflected": 55.7, "program's_estimate_of_the_k_sum's_error_in_the_conductance_percent": 0.9}, "PBEsol": {"specific_resistance_fOhm_m2": 0.827, "conductance_per_fOhm_m2": 0.6717, "perfect_crystal's_ballistic_conductance_per_fOhm_m2": 1.51, "percent_of_channels_reflected": 55.5, "program's_estimate_of_the_k_sum's_error_in_the_conductance_percent": 0.9}, "LAK": {"specific_resistance_fOhm_m2": 0.838, "conductance_per_fOhm_m2": 0.6685, "perfect_crystal's_ballistic_conductance_per_fOhm_m2": 1.52, "percent_of_channels_reflected": 56.0, "program's_estimate_of_the_k_sum's_error_in_the_conductance_percent": 0.9}}, "clean_boundary's_specific_resistance_fOhm_m2": {"r²SCAN": 0.767, "PBEsol": 0.767, "LAK": 0.778}, "added_resistance_fOhm_m2": {"r²SCAN": 0.06, "PBEsol": 0.06, "LAK": 0.06}, "added_as_percent_of_the_clean": {"r²SCAN": 8, "PBEsol": 8, "LAK": 8}, "agreement": "All 3 methods with a value have it raise the resistance, by 8%.", "in_r²SCAN": {"guest's_neighbours_within_1.25_times_its_shortest_bonds_A": {"Ru": [2.43, 2.54, 2.56, 2.59, 2.63, 2.63, 2.64, 2.75, 2.77, 2.79]}, "widening_over_the_clean_boundary_A": -0.01, "grains'_slide_from_the_start_A": 0.02, "largest_change_in_a_distance_under_3.5_A_from_the_start_A": 0.01, "guest's_Bader_charge_e": 2.0}, "notes_on_the_results": {"doubts": ["In r²SCAN and PBEsol and LAK this cell or the clean one lacks the second, refined self-consistent run, so their difference is less sure."]}}, {"guests_per_nm2": 3.21, "guests'_spacing_along_their_rows_and_between_those_A": [5.0, 6.2], "doubts": ["Some of these results are doubtful; see the notes after them."], "results": {"r²SCAN": {"specific_resistance_fOhm_m2": 0.95, "conductance_per_fOhm_m2": 0.621, "perfect_crystal's_ballistic_conductance_per_fOhm_m2": 1.52, "percent_of_channels_reflected": 59.0, "program's_estimate_of_the_k_sum's_error_in_the_conductance_percent": 0.8}, "PBEsol": {"specific_resistance_fOhm_m2": 0.943, "conductance_per_fOhm_m2": 0.6223, "perfect_crystal's_ballistic_conductance_per_fOhm_m2": 1.51, "percent_of_channels_reflected": 58.7, "program's_estimate_of_the_k_sum's_error_in_the_conductance_percent": 0.8}, "LAK": {"specific_resistance_fOhm_m2": 0.967, "conductance_per_fOhm_m2": 0.615, "perfect_crystal's_ballistic_conductance_per_fOhm_m2": 1.52, "percent_of_channels_reflected": 59.5, "program's_estimate_of_the_k_sum's_error_in_the_conductance_percent": 0.8}}, "clean_boundary's_specific_resistance_fOhm_m2": {"r²SCAN": 0.767, "PBEsol": 0.767, "LAK": 0.778}, "added_resistance_fOhm_m2": {"r²SCAN": 0.183, "PBEsol": 0.177, "LAK": 0.189}, "added_as_percent_of_the_clean": {"r²SCAN": 24, "PBEsol": 23, "LAK": 24}, "agreement": "All 3 methods with a value have it raise the resistance, by 23% to 24%.", "in_r²SCAN": {"guest's_neighbours_within_1.25_times_its_shortest_bonds_A": {"Ru": [2.41, 2.55, 2.56, 2.56, 2.6, 2.63, 2.63, 2.71, 2.78, 2.85]}, "widening_over_the_clean_boundary_A": -0.04, "grains'_slide_from_the_start_A": 0.23, "largest_change_in_a_distance_under_3.5_A_from_the_start_A": 0.19, "guest's_Bader_charge_e": 2.03}, "notes_on_the_results": {"doubts": ["In r²SCAN and PBEsol and LAK this cell or the clean one lacks the second, refined self-consistent run, so their difference is less sure."]}}], "the_boundary": {"about": "In r²SCAN, for the clean boundary in the periodic bicrystal. A bond joins atoms within 3.24 Å. An atom is disturbed if its neighbours lie, as a root mean square, over a tenth of the shortest bond from their places in either grain.", "lattice_constants_A": [2.704, 2.704, 4.262], "energy_J_m2": 1.965, "excess_volume_A3_per_A2": 0.3, "repeat's_area_A2": 31.1, "the_boundary's_plane_is": "no mirror or glide plane", "disturbed_atoms_per_nm2": 35.3, "net_bonds_missing_per_nm2": 22.5, "shortest_distances_A": {"bicrystal": {"Ru–Ru": 2.33}, "bulk": {"Ru–Ru": 2.64}}}, "structure_at_3.21_guests_per_nm2": {"guest's_place_among_the_atoms_between_counted_from_0": 21, "repeat_in_the_plane_A": [[5.0477, 0.0, 0.0], [-1.4262, 6.1701, 0.0]], "lower_crystal": {"fills_the_heights_below_A": 3.778, "vectors_A": [[5.0477, 0.0, 0.0], [-1.4262, 6.1701, 0.0], [1.4486, 2.1125, 0.8666]], "atoms_A": [["Ru", -0.524, 2.924, 6.016], ["Ru", -3.048, 2.627, 6.739]]}, "atoms_between_A": [["Ru", 1.274, 2.464, 4.137], ["Ru", 0.203, 4.871, 4.291], ["Ru", 2.725, 4.575, 5.011], ["Ru", 3.08, 0.809, 5.15], ["Ru", 0.553, 0.517, 5.872], ["Ru", -0.524, 2.926, 6.014], ["Ru", 2.0, 2.618, 6.731], ["Ru", 0.92, 5.042, 6.881], ["Ru", 3.446, 4.745, 7.626], ["Ru", 3.815, 0.974, 7.758], ["Ru", 1.282, 0.687, 8.493], ["Ru", 0.193, 3.101, 8.596], ["Ru", 2.749, 2.799, 9.277], ["Ru", 1.616, 5.182, 9.53], ["Ru", -0.918, 4.892, 10.255], ["Ru", 4.507, 1.089, 10.37], ["Ru", 0.935, 3.241, 11.064], ["Ru", 2.009, 0.876, 11.069], ["Ru", 3.441, 2.896, 11.868], ["Ru", 2.237, 5.38, 12.163], ["Ru", -0.415, 5.785, 12.979], ["Al", 0.62, 3.419, 13.445], ["Ru", 4.183, 1.203, 13.951], ["Ru", 3.131, 3.671, 14.075], ["Ru", 1.673, 1.516, 14.787], ["Ru", 1.339, 5.362, 14.954], ["Ru", -1.185, 5.601, 15.645], ["Ru", -0.114, 3.217, 15.881], ["Ru", 2.41, 3.493, 16.559], ["Ru", 3.515, 1.087, 16.635], ["Ru", 0.972, 1.393, 17.382], ["Ru", 0.617, 5.149, 17.536], ["Ru", 3.14, 5.448, 18.263], ["Ru", 4.214, 3.032, 18.418], ["Ru", 1.692, 3.332, 19.141], ["Ru", 2.771, 0.925, 19.276], ["Ru", 0.246, 1.22, 19.999], ["Ru", -0.109, 4.984, 20.145], ["Ru", 2.416, 5.28, 20.863], ["Ru", 3.488, 2.871, 21.013]], "upper_crystal": {"fills_the_heights_above_A": 21.372, "vectors_A": [[-5.0477, 0.0, 0.0], [1.4262, -6.1701, 0.0], [-1.4486, -2.1125, 0.8666]], "atoms_A": [["Ru", 4.213, 3.035, 18.411], ["Ru", 6.737, 3.331, 19.133]]}}, "run_times": ["r²SCAN relaxation between two leads, in our DFT code (72 atoms): 11 s on one H200.", "r²SCAN relaxation of a bicrystal and its third vector, in our DFT code, 2 runs (168 atoms): 216 to 310 s each on 32 vCPUs (AMD EPYC 9755, Intel Xeon).", "r²SCAN relaxation between two leads, in our DFT code, 2 runs (72 to 216 atoms): 12 to 26 s each on one H100.", "r²SCAN transmission in our DFT code, 2 runs (108 to 324 atoms): 98 to 483 s each on one H100.", "PBEsol transmission in our DFT code, 3 runs (108 to 324 atoms): 91 to 506 s each on one H100.", "LAK transmission in our DFT code, 2 runs (108 to 324 atoms): 108 to 649 s each on one H100.", "r²SCAN transmission in our DFT code (108 atoms): 1,850 s on 32 vCPUs (AMD EPYC 9755).", "LAK transmission in our DFT code (108 atoms): 2,725 s on 32 vCPUs (AMD EPYC 9755).", "r²SCAN relaxation of a bicrystal and its third vector, in our DFT code, 2 runs (56 atoms): 125 to 393 s each on 16 vCPUs (Intel Xeon, Intel Xeon 6975P-C)."]}